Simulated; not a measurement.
{"formula": "PdS2O7", "space_group": "P2_1/c", "property": "relaxed structure and formation energy", "method": {"name": "r²SCAN", "program": "dft", "known_error": "On oxides and halides in our tests, it missed measured formation enthalpies by 0.07 eV per atom and volumes by 1% on average. Its competing phases and elements may have used any of our builds. Put on one zero, their energies agreed within 0.13 meV per atom in nine of ten, but about one magnetic run in fifty ended in another state."}, "notes": ["DFT took every step of the relaxation. No distortion of lower symmetry was looked for, except any that an order of spins or orbitals brings, so the crystal may be unstable against one.", "The hull is built from a list of measured and predicted phases of these elements, in the same method. Most of those were relaxed by a learned potential and then loosely by DFT, which in a few left the potential's cell as it was.", "In our tests the cohesive energies of 22 transition metals missed by 0.4 eV per atom on average, and a compound carries its elements' errors in proportion.", "A label such as S1 counts that element's sites, in the structure's order.", "The formation energy is relative to fcc Pd (ferromagnetic in r²SCAN, unlike the real metal; the moments lower that metal by about 10 meV per Pd atom), orthorhombic S₈ and O₂ molecules.", "Our list of phases has no other structure of this formula, so none was compared.", "r²SCAN can choose the wrong magnetic order, or give one to a crystal that really has none."], "caution": "Some of these results are doubtful; see the notes after them.", "values": {"formation_energy_eV_per_atom": -1.104, "energy_above_hull_meV_per_atom": 0, "cohesive_energy_eV_per_atom": 4.09, "band_gap_eV": 1.99, "gap_is_direct": false, "least_direct_gap_eV": 2.04, "density_g_per_cm3": 3.55, "volume_Å3_per_atom": 13.2, "magnetic_order": "antiferromagnetic", "kind_of_order_is_decided_in_this_method": true, "net_moment_μB_per_formula_unit": 0.0, "dimensions_of_bonding": 3, "is_polar": false, "nearest_neighbours_Å": {"S–O": 1.44, "Pd–O": 2.19}, "neighbours": {"Pd": "6 O at 2.19 to 2.26 Å [PdO₆ octahedron, angles 88 to 94°]", "S1": "4 O (3 at 1.45 and 1 at 1.64 Å)", "S2": "4 O at 1.44 to 1.62 Å", "O1, O2, O3, O4, O6 and O7": "1 S at 1.44 to 1.46 Å and 1 Pd at 2.19 to 2.26 Å (S–O–Pd 125 to 147°)", "O5": "2 S at 1.62 and 1.64 Å (123° apart)"}, "lowest_mixture_of_other_formulas": [{"formula": "PdSO4", "space_group": "P4_2/m", "share_of_atoms": 0.6, "formation_energy_eV_per_atom": -1.07, "structure_is_from": "OQMD"}, {"formula": "SO3", "space_group": "P2_1/c", "share_of_atoms": 0.4, "formation_energy_eV_per_atom": -1.117, "structure_is_from": "the Materials Project"}], "energy_above_that_mixture_meV_per_atom": -15}, "structure": {"cell": {"a": 5.075, "b": 12.904, "c": 9.429, "beta": 121.2}, "sites": [["Pd", "4e", 0.1268, 0.1505, 0.3309], ["S", "4e", 0.2795, 0.6885, 0.5836], ["S", "4e", 0.3704, 0.0226, 0.6953], ["O", "4e", 0.0061, 0.1818, 0.0747], ["O", "4e", 0.1948, 0.5167, 0.2664], ["O", "4e", 0.22, 0.1091, 0.5829], ["O", "4e", 0.2516, 0.7484, 0.7057], ["O", "4e", 0.3167, 0.5676, 0.6465], ["O", "4e", 0.4461, 0.2112, 0.922], ["O", "4e", 0.4808, 0.5566, 0.1303]], "relaxed_in": "r²SCAN", "before_relaxation": {"source": "a calculated one from the Materials Project", "space_group": "P2_1/c", "cell": {"a": 5.137, "b": 13.067, "c": 9.588, "beta": 120.99}, "sites": [["Pd", "4e", 0.1318, 0.1501, 0.3321], ["S", "4e", 0.2734, 0.6872, 0.5812], ["S", "4e", 0.369, 0.0233, 0.6946], ["O", "4e", 0.0085, 0.1779, 0.0752], ["O", "4e", 0.1864, 0.5148, 0.2614], ["O", "4e", 0.2281, 0.1104, 0.5848], ["O", "4e", 0.2379, 0.7455, 0.7007], ["O", "4e", 0.3199, 0.5662, 0.6451], ["O", "4e", 0.4552, 0.2124, 0.9245], ["O", "4e", 0.4795, 0.5561, 0.132]]}}, "notes_on_the_results": {"notes": ["Through its 6 O, Pd shares corners with 6 S. Through its 4 O, each S shares corners with 3 Pd and 1 S (S–O–S 123°).", "Started from a learned potential's guess instead, DFT ends with 40 of the 40 atoms over 0.15 Å from the places that are given, by up to 1.97 Å for O, in a cell that is strained by up to 20%, and with other spins. That is 1488 meV higher for all 40 atoms together, or 37 meV per atom.", "The band gap is indirect, from the zone-boundary point k = (0.5, 0, −0.5) to the zone-boundary point k = (0, 0, 0.5). The least direct gap lies at the zone-boundary point k = (0.5, 0, −0.5). Here k is in the reciprocal axes of the conventional cell.", "Without a U, the gap in r²SCAN of a compound with moments on an open d shell can be several times too narrow."]}, "run_times": {"relaxation_and_ground_state": ["The learned potential PET-MAD, first guess at the structure, which DFT may not use (40 atoms): 20 s on 4 vCPUs (Intel Xeon).", "r²SCAN single point, 21 runs: from 9 s (40 atoms, 24 k-points, light settings) to 56 s (40 atoms, 80 k-points, spin-polarised) on 16 vCPUs (AMD EPYC), summing to 6.2 min.", "r²SCAN relaxation, 4 runs (40 atoms): from 10 s (16 k-points, 2 steps) to 37 s (24 k-points, 18 steps) on 16 vCPUs (AMD EPYC), summing to 87 s.", "r²SCAN single point with band energies, 2 runs (40 atoms, 80 k-points, spin-polarised): 1.8 min (bands at 44 k-points) and 1.9 min (bands at 56 k-points) on 16 vCPUs (AMD EPYC).", "Together these used 3.0 vCPU-hours."]}}